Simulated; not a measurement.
{"formula": "La2NiAu3", "space_group": "Pmm2", "property": "relaxed structure and formation energy", "method": {"name": "r²SCAN", "program": "our DFT code", "known_error": "On alloys and other crystals with few anions or none in our tests, it missed measured formation enthalpies by 0.05 eV per atom and volumes by 1.5% on average. Its competing phases and elements may have used any of our builds. Put on one zero, their energies agreed within 0.13 meV per atom in nine of ten, but about one magnetic run in fifty ended in another state."}, "notes": ["A learned potential took the relaxation's first steps, and DFT finished it. No distortion of lower symmetry was looked for, except any that an order of spins or orbitals brings, so the crystal may be unstable against one.", "The values with spin–orbit coupling rest on a further run, with no atom moved. All the others leave it out. In our tests on six compounds, our DFT code and VASP differed by 0.01 eV per atom on average in the coupling's effect on the formation energy.", "The hull is built from a list of measured and predicted phases of these elements, in the same method. Most of those were relaxed by a learned potential and then loosely by DFT, which in a few left the potential's cell as it was.", "In our tests the cohesive energies of 22 transition metals missed by 0.4 eV per atom on average, and a compound carries its elements' errors in proportion.", "The states at the Fermi level are averaged over about 0.1 eV.", "A label such as La1 counts that element's sites, in the structure's order.", "The formation energy is relative to double hcp La, ferromagnetic fcc Ni and fcc Au.", "Our list of phases has no other structure of this formula, so none was compared."], "caution": "Some of these results are doubtful; see the notes after them.", "values": {"formation_energy_eV_per_atom": -0.718, "energy_above_hull_meV_per_atom": 44, "cohesive_energy_eV_per_atom": 4.52, "band_gap_eV": 0.0, "states_at_fermi_level_per_eV_per_atom": 0.72, "unenhanced_sommerfeld_coefficient_mJ_per_K2_per_mol_of_atoms": 1.69, "density_g_per_cm3": 11.0, "volume_Å3_per_atom": 23.34, "magnetic_order": "none", "formation_energy_with_spin_orbit_eV_per_atom": -0.734, "band_gap_with_spin_orbit_eV": 0.0, "states_at_fermi_level_with_spin_orbit_per_eV_per_atom": 0.71, "dimensions_of_bonding": 3, "is_polar": true, "nearest_neighbours_Å": {"Ni–Au": 2.52, "Au–Au": 2.75, "La–Ni": 2.92, "La–Au": 3.05}, "neighbours": {"La1": "2 Ni at 2.92 Å (82° apart), 10 Au (4 at 3.34, 4 at 3.36 and 2 at 3.48 Å) and 2 La at 3.85 Å", "La2": "8 Au (2 at 3.05, 2 at 3.21 and 4 at 3.24 Å), 4 Ni at 3.41 Å and 2 La at 3.85 Å", "Ni": "3 Au (2 at 2.52 and 1 at 2.58 Å) and 6 La (2 at 2.92 and 4 at 3.41 Å)", "Au1": "1 Ni at 2.58 Å, 2 Au at 2.80 Å and 6 La (4 at 3.24 and 2 at 3.48 Å)", "Au2": "2 Ni at 2.52 Å, 1 Au at 2.75 Å and 6 La (2 at 3.05 and 4 at 3.34 Å)", "Au3": "3 Au (1 at 2.75 and 2 at 2.80 Å) and 6 La (2 at 3.21 and 4 at 3.36 Å)"}, "shortest_distances_of_other_pairs_Å": {"Ni–Ni": 3.85}, "lowest_mixture_of_other_formulas": [{"formula": "LaAu2", "space_group": "Imma", "share_of_atoms": 0.375, "formation_energy_eV_per_atom": -0.883, "structure_is_from": "the Materials Project"}, {"formula": "LaNi2Au", "space_group": "Pmma", "share_of_atoms": 0.333, "formation_energy_eV_per_atom": -0.502, "structure_is_by_analogy": true}, {"formula": "La3Au4", "space_group": "R-3", "share_of_atoms": 0.292, "formation_energy_eV_per_atom": -0.904, "structure_is_by_analogy": true}], "energy_above_that_mixture_meV_per_atom": 44}, "structure": {"cell": {"a": 3.845, "b": 4.746, "c": 7.674}, "sites": [["La", "1a", 0, 0, 0], ["La", "1b", 0, 0.5, 0.4828], ["Ni", "1c", 0.5, 0, 0.2865], ["Au", "1c", 0.5, 0, 0.6227], ["Au", "1d", 0.5, 0.5, 0.1748], ["Au", "1d", 0.5, 0.5, 0.817]], "relaxed_in": "r²SCAN", "before_relaxation": {"source": "a calculated one from the Alexandria database", "space_group": "Pmm2", "cell": {"a": 3.819, "b": 4.797, "c": 7.778}, "sites": [["La", "1a", 0, 0, 0], ["La", "1b", 0, 0.5, 0.4809], ["Ni", "1c", 0.5, 0, 0.2874], ["Au", "1c", 0.5, 0, 0.6236], ["Au", "1d", 0.5, 0.5, 0.1722], ["Au", "1d", 0.5, 0.5, 0.816]]}}, "notes_on_the_results": {"notes": ["In a separate calculation of its elastic constants at 0 K, a strain lowered the structure's energy, so it came out mechanically unstable. These values are for it undistorted.", "No lower state came from starting with parallel or opposed spins."]}, "run_times": {"relaxation_and_ground_state": ["The learned potential PET-OMat, first guess at the structure, which DFT may not use (6 atoms): 8 s on 4 vCPUs (Intel Xeon).", "Our DFT code, r²SCAN single point, 11 runs: from 10 s (6 atoms, 240 k-points, light settings) to 49 s (12 atoms, 120 k-points, spin-polarised, light settings) on 4 vCPUs (AMD EPYC), summing to 5.0 min.", "Our DFT code, r²SCAN relaxation (6 atoms, 280 k-points, 6 steps): 39 s on 4 vCPUs (AMD EPYC).", "Our DFT code, r²SCAN relaxation (6 atoms, 630 k-points, 4 steps): 16 s on 16 vCPUs (AMD EPYC).", "Our DFT code, r²SCAN single point with band energies (6 atoms, 320 k-points, bands at 258 k-points): 9 s on 16 vCPUs (AMD EPYC).", "Our DFT code, r²SCAN single point with density of states (6 atoms, 128 k-points, 1,024-point k-mesh for the density of states): 29 s on 4 vCPUs (AMD EPYC).", "Our DFT code, r²SCAN+SOC single point with density of states (6 atoms, 128 k-points, 1,024-point k-mesh for the density of states): 30 s on 16 vCPUs (AMD EPYC).", "Together these used 40 vCPU-minutes."]}}